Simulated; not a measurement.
{"formula": "C10H8MnN6O4S2", "space_group": "P-1", "property": "lattice thermal conductivity", "of": {"temperature_K": 300}, "method": {"name": "the phonons' Boltzmann equation with three-phonon, four-phonon and isotope scattering but none by spins, and wave-like tunnelling between branches, on forces from r²SCAN+rVV10", "program": "The DFT code, phono3py 4.13 and FourPhonon 1.3, with our own scripts for the force constants", "known_error": "In our tests near 300 K, some in PBEsol, crystals that were too anharmonic for this method or had imaginary modes came out at 0.3 to 4 times the measured value."}, "notes": ["The forces are those of the antiferromagnetic state that was calculated, at 0 K. Heat that the spins carry is left out, and so is their scattering of phonons. That scattering would lower the lattice's part, above all where the spins are disordered. In our test at 300 K, MnF₂, MnO and MnTe, and NiO and Fe₂O₃ with a U, came out at 0.7 to 1.4 times their measured conductivities, but Cr₂O₃ at 3.4 times.", "An element's sites are numbered in the order in which the structure lists them.", "Wavevectors q are in the reciprocal axes of the conventional cell.", "The remaining notes are on the crystal's structure and ground state.", "Without a U, the gap in r²SCAN+rVV10 of a compound with moments on an open d shell can be several times too narrow.", "r²SCAN+rVV10 can choose the wrong magnetic order, or give one to a crystal that really has none."], "caution": "Some of these results are doubtful; see the notes after them.", "values": {"conductivity_W_per_m_K": null}, "structure": {"cell": {"a": 6.846, "b": 7.014, "c": 8.114, "alpha": 83.77, "beta": 67.2, "gamma": 75.21}, "sites": [["Mn", "1a", 0, 0, 0], ["C", "2i", 0.1562, 0.304, 0.6821], ["C", "2i", 0.1834, 0.9079, 0.5298], ["C", "2i", 0.1976, 0.0042, 0.3715], ["C", "2i", 0.3528, 0.5405, 0.9197], ["C", "2i", 0.4293, 0.3509, 0.9654], ["O", "2i", 0.0283, 0.177, 0.1865], ["O", "2i", 0.351, 0.8714, 0.9125], ["N", "2i", 0.0144, 0.0947, 0.3412], ["N", "2i", 0.0674, 0.2241, 0.8166], ["N", "2i", 0.4238, 0.6899, 0.9544], ["H", "2i", 0.2355, 0.5807, 0.8557], ["H", "2i", 0.3249, 0.8336, 0.5605], ["H", "2i", 0.3507, 0.0159, 0.266], ["H", "2i", 0.3739, 0.2279, 0.9445], ["S", "2i", 0.2802, 0.4119, 0.5006]], "relaxed_in": "r²SCAN+rVV10", "starting_structure": "a measured one from the Crystallography Open Database"}, "ground_state": {"method": "r²SCAN+rVV10", "program": "dft", "energy_above_hull_meV_per_atom": 455, "magnetic_order": "antiferromagnetic"}, "notes_on_the_results": {"notes": ["The conductivity isn't settled, since the calculation gives its phonons a mean width of 15.3% of their frequencies, counting none as over 100%, which is too wide for the method, whose limit is 8%. That width may be the method's error, since the crystal has stiff bonds, with phonons up to 3234 cm⁻¹, and where such bonds swing, as in a molecular ion, this method can overstate four-phonon scattering. Without four-phonon scattering, whose calculated rates are unsure once they are so high, the mean width would be 3.4%. The fitted force constants give no imaginary phonon.", "Much of the heat would pass by tunnelling between modes, which this method overestimates in a crystal of weakly bound layers, chains or molecules. The solution itself came to 0.89 W/(m K), as a mean over directions. That and the figures below may be far off, and count as no values. In our tests, crystals that were too anharmonic mostly came out at 0.4 to 0.9 times their measured conductivities, but CuI at 4 times. The force constants were fitted to the forces in 70 randomly displaced supercells, with Born charges found by perturbation theory with PBEsol+U, on the crystal as relaxed in that, with a U of 3.9 eV on Mn.", "By direction, the solution came to 0.87 W/(m K) along a, 0.79 along b and 0.99 along c, and its principal values are 0.67, 0.83 and 1.17. The lowest lies 30° from b. The lowest isn't settled, since much of it is tunnelling between modes, which this method overestimates across weakly bound layers or chains.", "The heat capacity is 1.73 MJ/(m³ K). In displacements as large as classical thermal motion's, the cubic forces are 14% of the harmonic ones. The strongest bonds set that figure, which says little of a loosely held atom. Over all the modes, most of which carry little heat, the phonons' widths are on average 15.3% of their frequencies, and would be 3.4% without four-phonon scattering. Four-phonon collisions make 46% of the scattering of those that carry the heat.", "Half of the heat is carried by phonons below 46 cm⁻¹, and nine tenths below 234, in a spectrum that reaches 3234 and whose widest gap runs from 2093 to 3178. Half is carried by free paths of over 1.5 nm, in modes that hold 1.9% of the heat capacity. Half is carried by phonons that are faster than 1.7 km/s, and half by those that live longer than 1.1 ps. These medians follow whichever modes still carry the heat, so more scattering can raise them.", "By frequency, in steps of 50 cm⁻¹ from zero, the shares of the heat are 53, 18, 9, 6, 7 and 4%, with 3% above 300. By branch, counted from the lowest at each wavevector, the first 6 carry 15, 28, 13, 4, 3 and 2%, and the other 87 together 34%.", "These are the 8 modes with the largest shares of the heat on this mesh of 175 wavevectors, each with its number of equivalent wavevectors, its frequency, speed and lifetime, and their joint share: branch 2 at q = (0, 1/5, 0), ×2, 21 cm⁻¹, 2.1 km/s, 5.9 ps, 3.2%; branch 2 at q = (1/7, 1/5, 1/5), ×2, 26 cm⁻¹, 1.9 km/s, 7.1 ps, 2.6%; branch 3 at q = (0, 0, 1/5), ×2, 36 cm⁻¹, 3.5 km/s, 1.8 ps, 2.4%; branch 3 at q = (0, 1/5, 0), ×2, 37 cm⁻¹, 3.4 km/s, 1.5 ps, 2.1%; branch 2 at q = (0, 1/5, −1/5), ×2, 27 cm⁻¹, 2.2 km/s, 4.7 ps, 2.0%; branch 1 at q = (1/7, 1/5, 1/5), ×2, 24 cm⁻¹, 1.9 km/s, 5.1 ps, 1.9%; branch 1 at q = (0, 1/5, 1/5), ×2, 24 cm⁻¹, 2.0 km/s, 5.2 ps, 1.9%; branch 2 at q = (0, 0, 1/5), ×2, 19 cm⁻¹, 2.1 km/s, 4.2 ps, 1.9%. The modes nearest Γ also stand for the longer waves that the mesh misses, so their shares, and those of the lowest frequencies, depend on the mesh. The four-phonon rates are sampled at random, so the lifetime and share of a mode that is scattered mostly that way can be far off.", "It would be 46% higher without four-phonon scattering, the same with one isotope of each element, and the same by relaxation times, which treat every collision as resisting the flow. Tunnelling between modes gives 73% of it, or 0.65 W/(m K), which is left out of the shares of the heat above. Our own correction for the longest sound waves, which phono3py's mesh samples poorly, gives 4% of the conductivity. In grains of 100 nm, whose walls scatter every phonon, it is 0.88 W/(m K), or 99% as much. That includes 0.65 W/(m K) of tunnelling, which was calculated again with the walls' scattering added to the modes' widths. Of the heat in those grains, tunnelling aside, half is carried below 47 cm⁻¹ and nine tenths below 239, and the lowest three branches carry 54%. Tunnelling isn't calculated again for the mean values without four-phonon scattering and with one isotope of each element, but is held at 0.65 W/(m K).", "By the fitted force constants, the lowest optical mode at Γ is 54 cm⁻¹, moving the atoms mostly along a, with 73% of its kinetic energy on S and 10% on N; and the lowest mode of the waves that double the cell, at q = (0, 0, 1/2), is 27 cm⁻¹, with 25% of its kinetic energy on C, 24% on N (12% on N2 and 10% on N3), 23% on Mn and 22% on O (12% on O2 and 10% on O1). Under 40 cm⁻¹ the fit can be off by tens of cm⁻¹, and can hide a weak instability. A mode can be low because its atoms are heavy, so these shares needn't show which atom is held most loosely.", "At 300 K its phonons are strongly damped. Heat then also shifts their frequencies, which is left out, and can change the value by a third or more. The widths and the four-phonon share may be too high, and the conductivity too low, since the crystal has stiff bonds, with phonons up to 3234 cm⁻¹, and where such bonds swing, as in a molecular ion, this method can overstate four-phonon scattering. Hydrogen's zero-point motion is large, and its effect on the force constants is left out. In our test, r²SCAN gave LiH 1.5 times its measured conductivity, and NaH 3 times a pressed pellet's.", "A separate calculation of its harmonic spectrum, by frozen waves, found no imaginary mode at its own wavevectors.", "The remaining notes are on the crystal's structure and ground state.", "Its volume ends 5% smaller than in the measured structure from which it began. The calculation leaves out thermal and zero-point expansion."]}, "run_times": {"this_property": ["Drawing of randomly displaced supercells: 10 s on 4 vCPUs (Intel Xeon).", "r²SCAN+rVV10 single point, 74 runs (spin-polarised): from 37 s (186 atoms, 4 k-points) to 2.8 min (310 atoms, 2×2×2 k-mesh) on 16 vCPUs, summing to 86 min.", "PBEsol+U single point (62 atoms, 16 k-points, spin-polarised): 17 s on 16 vCPUs (AMD EPYC).", "PBEsol+U relaxation, 3 runs (62 atoms, spin-polarised): from 22 s (18 k-points, 2 steps) to 73 s (16 k-points, 16 steps) on 16 vCPUs (AMD EPYC), summing to 2.2 min.", "PBEsol+U single point with band energies, 3 runs (62 atoms, 60 k-points, spin-polarised): from 50 s (bands at 15 k-points) to 95 s (bands at 64 k-points) on 16 vCPUs (AMD EPYC), summing to 3.9 min.", "PBEsol+U DFPT permittivity and Born charges with their ground state (62 atoms, 36 k-points, further k-points of its own for the field's response, spin-polarised): 3.0 min on 16 vCPUs (AMD EPYC).", "phono3py and FourPhonon, phonon Boltzmann transport with three-phonon scattering and randomly sampled four-phonon processes, after a fit of force constants to given forces (31 atoms, 175 three-phonon q-points): 26 min on 32 vCPUs (Intel Xeon).", "Together these used 40 vCPU-hours."]}}